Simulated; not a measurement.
{"material": "amorphous Ge₃₉Sb₂₈Se₂₀Te₁₃", "family": "infrared chalcogenide glasses", "design": {"base": "Ge", "second": "Sb", "second_percent": 28, "third": "Se", "third_percent": 20, "fourth": "Te", "fourth_percent": 13}, "nominal_atomic_percent": {"Ge": 39.0, "Sb": 28.0, "Se": 20.0, "Te": 13.0}, "method": "A learned potential (a NEP) cooled 6 melts of about 100 atoms (starting temperature 1200 K) at 0.7 K/ps, under 0.3 GPa, and another, PET-MAD, annealed them. r²SCAN+rVV10 then relaxed each glass's atoms and volume at 0 K. The melts were cooled under a load, which was chosen to bring six trial glasses near their measured densities. So fast a quench leaves more disorder than a real glass has, and the composition may really crystallise or unmix. The cells were relaxed in r²SCAN+rVV10 at one k-point, without spin, first by VASP and then more tightly by our DFT code, which moved a cell's atoms by up to 0.38 Å. The density, the neighbours, the spectrum and HSE06's levels are our DFT code's, of the cells as it left them. The moduli, the formation energy and any dielectric constant are VASP's, of the cells as VASP had left them. A cell counts as relaxed if no force is over 0.15 eV/Å. A learned potential proposes how the ions follow a strain or a field, and directions in which it slides are pinned. That can leave one cell's modulus a fifth too high. The moduli are Voigt's averages, an upper bound. Neighbours are counted within 0.4 Å of the sum of their covalent radii but not across four-membered rings, and their means are over the atoms. The mean bond length averages each kind of bond's median. The formation energy is from the elements' crystals and molecules, whose runs had their own cutoff and k-meshes, with no correction. The electrons' responses are plain r²SCAN's. The spectrum is our DFT code's, of independent electrons on a 2×2×2 mesh, with the empty bands raised by HSE06's shift. Tauc's line is fitted where α is 100,000 to 400,000 per cm. The index is at 1550 nm, from that spectrum alone. The index leaves out the defects' absorption, below the Tauc gap or under 0.25 eV in r²SCAN. A nearly gapless cell's index can be a fifth from the others'. In plain r²SCAN the mean gap of the cells is 0.44 eV at Γ, but 0.23 eV on the spectrum's mesh, so a gap at Γ can overstate a cell's band gap.", "check_against_measurements": {"summary": "Against measurements on chalcogenide films and glasses, this method's mean error, and its root-mean-square error in a change, were: density 3% low and 4% (32 cases, and 1 with no value); Young's modulus 14% low and 20% (32 cases); index 7% high and 11% (18 cases); dielectric constant κ 4% high and 24% (8 cases, and 2 with no value); Tauc gap 22% low and 29% (27 cases). Over amorphous materials of all sorts, they were 1% high and 2% for 50 bond lengths, and 1% high and 13% for 53 coordination numbers. Between like materials the Tauc gap did no better than predicting no change. There were too few cases to judge dielectric constant κ. No formation energy or thermal conductivity was compared. The check didn't have our DFT code's relaxation, spectra and levels, so the errors with those are untested.", "properties": {"density": {"bar": "met", "least_change_taken_as_resolved": "10%"}, "Young's modulus": {"bar": "missed, with an error in a change of 20%, against a bar of 13% and 44% for predicting no change", "least_change_taken_as_resolved": "22%"}, "refractive index": {"bar": "missed, with an error in a change of 11%, against a bar of 3.5% and 22% for predicting no change", "least_change_taken_as_resolved": "13%"}, "mean bond length": {"bar": "missed, with an error in a change of 2.7% among films, against a bar of 2% and 22% for predicting no change", "least_change_taken_as_resolved": "4%"}, "mean coordination number": {"bar": "missed, with an error in a change of 13% (15% among films), against a bar of 10% and 69% for predicting no change", "least_change_taken_as_resolved": "17%"}}, "failed": {"Tauc gap, between like materials": "an error in a change of 29%, against a bar of 9% and 24% for predicting no change"}}, "density_g_per_cm3": {"mean": 5.403, "standard_error": 0.041, "cells": 6}, "youngs_modulus_gpa": null, "refractive_index": {"mean": 4.644, "standard_error": 0.089, "cells": 6}, "tauc_gap_ev": {"mean": 0.509, "standard_error": 0.031, "cells": 6}, "mean_coordination": {"mean": 3.123, "standard_error": 0.012, "cells": 6}, "mean_bond_length_angstrom": {"mean": 2.627, "standard_error": 0.005, "cells": 6}, "formation_energy_ev_per_atom": {"mean": 0.025, "standard_error": 0.004, "cells": 6}, "reuss_lower_bound_on_youngs_modulus_gpa": null, "neighbours": {"Ge": {"Ge": {"number": 1.547, "median_distance_angstrom": 2.473}, "Sb": {"number": 0.927, "median_distance_angstrom": 2.693}, "Se": {"number": 0.85, "median_distance_angstrom": 2.43}, "Te": {"number": 0.504, "median_distance_angstrom": 2.673}}, "Sb": {"Ge": {"number": 1.292, "median_distance_angstrom": 2.693}, "Sb": {"number": 1.107, "median_distance_angstrom": 2.916}, "Se": {"number": 0.345, "median_distance_angstrom": 2.647}, "Te": {"number": 0.423, "median_distance_angstrom": 2.899}}, "Se": {"Ge": {"number": 1.658, "median_distance_angstrom": 2.43}, "Sb": {"number": 0.483, "median_distance_angstrom": 2.647}}, "Te": {"Ge": {"number": 1.513, "median_distance_angstrom": 2.673}, "Sb": {"number": 0.91, "median_distance_angstrom": 2.899}}}, "spectrum": {"note": "Near and below the gap it includes the defect states that so fast a quench leaves. There one cell's transition can dominate, and so coarse a mesh can exaggerate it. Points that those lowest transitions dominate are left out.", "photon_energy_ev": [1.0, 1.5, 2.0, 2.5, 3.0, 3.5], "epsilon_2": [7.783, 12.421, 15.137, 16.43, 16.893, 16.146]}, "each_cells_hse06_gap_between_levels_at_gamma_ev": [0.67, 0.554, 0.739, 0.636, 0.576, 0.678], "hse06_shift_of_the_spectrum_ev": 0.256, "each_cells_refractive_index": [4.596, 4.712, 4.937, 4.658, 4.712, 4.253], "notes_on_the_results": {"why_null": "Values of youngs_modulus_gpa and reuss_lower_bound_on_youngs_modulus_gpa that aren't known to be sound are left out.", "remarks": ["Cell 2 gave no response to a field. As VASP had left it, its gap in r²SCAN is under 0.25 eV, which is too narrow for a finite field.", "Cell 3 gave no response to a field. The electrons didn't reach self-consistency.", "Cell 4 gave no response to a field. As VASP had left it, its gap in r²SCAN is under 0.25 eV on the spectrum's finer mesh, which is too narrow for a finite field, and its response is left out.", "HSE06's highest filled and lowest empty levels at Γ may be a defect's.", "HSE06's shift is how much further apart it puts the six levels on each side of the gap, on average, than r²SCAN does.", "Tauc's line is fitted to the cells' mean r²SCAN spectrum of independent electrons, raised by HSE06's shift, where α is 100,000 to 400,000 cm⁻¹.", "The cells that have a spectrum have a mean density of 5.403 g/cm³.", "These cells' mean spectrum absorbs at the index's wavelength (α is about 50,000 cm⁻¹), so that figure is the real part."]}, "run_times": ["melt and quench on a learned NEP in LAMMPS, and an anneal on PET-MAD-S 1.6, 6 runs (100 atoms): 1,169 to 2,449 s each on 4 vCPUs (AMD EPYC).", "r²SCAN+rVV10 relaxation in our DFT code, 6 runs (100 atoms): 84 to 151 s each on 8 vCPUs (AMD EPYC, Intel Xeon).", "r²SCAN optical spectrum and HSE06 levels in our DFT code, 6 runs (100 atoms): 111 to 218 s each on 16 vCPUs (AMD EPYC)."]}